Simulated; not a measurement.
{"formula": "Ba3U4O12", "space_group": "C2/m", "property": "band gap", "method": {"name": "HSE06, without phonons or spin–orbit coupling", "program": "dft", "known_error": "We have no test on such magnets, and in our tests on four magnetic dioxides of actinides HSE06 missed the measured gap by 0.3 eV on average."}, "notes": ["Whether the gap is direct is judged in the zone of the magnetic cell, which is twice as large as the crystal's primitive cell and folds its bands.", "Spin–orbit coupling, which is left out, splits a partly filled f shell, and may change this gap markedly.", "The remaining notes are on the crystal's structure and ground state.", "The ground state's moments on uranium are the spins alone, without the orbital moments that spin–orbit coupling brings. The real moments on uranium, and their order, may be quite different, or they may vanish.", "r²SCAN+U can choose the wrong magnetic order, or give one to a crystal that really has none.", "With a U, an order of the f orbitals can distort a crystal far more than it really does."], "caution": "The crystal's structure or ground state is in some doubt; see the notes after the results.", "values": {"band_gap_eV": 2.32, "gap_type": "indirect, but nearly direct", "least_direct_gap_eV": 2.33, "band_gap_with_spin_orbit_eV": null, "sizes_of_the_largest_moments_within_atomic_spheres_μB": {"U": 1.64}}, "structure": {"cell": {"a": 12.293, "b": 8.741, "c": 8.76, "beta": 134.49}, "sites": [["Ba", "2a", 0, 0, 0], ["Ba", "2b", 0, 0.5, 0], ["Ba", "2c", 0, 0, 0.5], ["U", "4e", 0.25, 0.25, 0], ["U", "4f", 0.25, 0.25, 0.5], ["O", "4i", 0.2586, 0, 0.5415], ["O", "4i", 0.268, 0, 0.9891], ["O", "8j", 0.009, 0.2146, 0.7467], ["O", "8j", 0.2154, 0.2388, 0.2087]], "relaxed_in": "r²SCAN+U (U = 1 eV on uranium)", "starting_structure": "a calculated one from the Alexandria database"}, "ground_state": {"method": "r²SCAN+U", "program": "dft", "energy_above_hull_meV_per_atom": 46, "band_gap_eV": 1.26, "band_gap_with_spin_orbit_eV": 0.88, "magnetic_order": "antiferromagnetic"}, "notes_on_the_results": {"notes": ["HSE06 with spin–orbit coupling isn't set up here for magnets. The change that the coupling makes in r²SCAN+U would leave a gap of 1.94 eV, but what it does to this partly filled shell there needn't hold in HSE06.", "The remaining notes are on the crystal's structure and ground state.", "The crystal's relaxation began in space group Im-3 with 19 atoms in the primitive cell, and didn't keep that symmetry.", "The ground state's band edges weren't searched for again with spin–orbit coupling, so its gap with that may be too wide."]}, "run_times": {"this_property": ["HSE06 single point with band energies (38 atoms, 16 k-points, bands at 5 k-points, spin-polarised): 23 min on 32 vCPUs (AMD EPYC).", "PBEsol+U single point (38 atoms, 4 k-points, spin-polarised): 4.6 min on 16 vCPUs (Intel Xeon).", "PBEsol+U single point (38 atoms, 4 k-points, spin-polarised): 2.1 min on 4 vCPUs (Intel Xeon).", "PBEsol+U search for the lowest filling of the orbitals (38 atoms, 4 k-points, spin-polarised, light settings): 6.7 min on 16 vCPUs (Intel Xeon).", "HSE06 single point with band energies, with its SCF unconverged, 2 runs (38 atoms, 16 k-points, bands at 5 k-points, spin-polarised): 6.1 to 14 min each on 32 vCPUs (AMD EPYC).", "Together these used 26 vCPU-hours."]}}